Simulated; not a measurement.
{"formula": "KTaO3", "space_group": "Pm-3m", "property": "relaxed structure and ground state", "method": {"name": "r²SCAN+D3", "program": "dft", "in_general": "The crystal is relaxed with density functional theory in a plane-wave PAW code, using r²SCAN+D3, with spin. That is r²SCAN, a meta-GGA functional, with the D3(BJ) correction for dispersion forces. DFT starts from a learned potential's guess (PET-MAD or PET-OMat) where that lies near the starting structure, and from the starting structure too where the guess goes far. A few collinear magnetic orders are tried wherever a moment survives, and the relaxation keeps the starting symmetry unless such an order lowers it. All this is at 0 K, for perfectly ordered crystals, without zero-point energy, spin–orbit coupling or a Hubbard U. D3 adds an attraction between pairs of atoms, whose strength goes by their elements and their numbers of neighbours. It is used with Becke–Johnson damping and without its three-body term. D4 has one, but its pair terms differ too, since they depend on charges and have other fitted numbers. In the binding between layers, chains or molecules, that difference outweighed the triples in about half of 38 crystals that we compared. For some elements the pairs' strength can change abruptly with the number of neighbours, which put steps of up to 75 meV per atom in the energies of their measured crystals as we scaled the cells. Such steps turned up with Cr, Mn, Fe, Co, Ni, Ge, Mo, Tc, Ru, Pd, In, Sn, W, Re, Tl and Pb, though seldom with some of them."}, "structure": {"cell": {"a": 3.981}, "sites": [["K", "1a", 0, 0, 0], ["Ta", "1b", 0.5, 0.5, 0.5], ["O", "3c", 0, 0.5, 0.5]], "relaxed_in": "r²SCAN+D3", "starting_structure": "a measured one from the Crystallography Open Database", "before_relaxation": {"space_group": "Pm-3m", "cell": {"a": 3.988}, "sites": [["K", "1a", 0, 0, 0], ["Ta", "1b", 0.5, 0.5, 0.5], ["O", "3c", 0, 0.5, 0.5]]}}, "values": {"volume_Å3_per_atom": 12.62, "density_g_per_cm3": 7.05, "formation_energy_eV_per_atom": -2.968, "band_gap_eV": 2.64, "least_direct_gap_eV": 3.28, "magnetic_order": "none"}, "measured": ["Measured at 298 K: a = 3.988 Å (Zhurova et al., Acta Crystallographica B, 2000; COD 2102087). The relaxed volume is 0.5% smaller."], "notes_on_the_results": {"notes": ["Relaxed KTaO₃: space group Pm-3m, 5 atoms in the primitive cell, 12.62 Å³ per atom, 7.05 g/cm³", "Neighbours: K has 12 O at 2.81 Å [KO₁₂ cuboctahedron]. Ta has 6 O at 1.99 Å [TaO₆ octahedron]. O has 2 Ta at 1.99 Å (180° apart) and 4 K at 2.81 Å. The shortest K–Ta distance is 3.45 Å, K–K 3.98 Å and Ta–Ta 3.98 Å.", "Formation energy: −2.968 eV per atom, from bcc K (space group Im-3m), bcc Ta (space group Im-3m) and O₂ molecules.", "Magnetism: no moments survive from a start with parallel spins.", "Band gap (r²SCAN+D3): 2.64 eV, indirect, from R to Γ. The least direct gap is 3.28 eV, at Γ."]}, "run_times": {"this_calculation": ["r²SCAN+D3 single point, 2 runs (5 atoms): 3 s (128 k-points, spin-polarised) and 3 s (686 k-points) on 4 vCPUs.", "r²SCAN+D3 relaxation (5 atoms, 128 k-points, 4 steps): 4 s on 4 vCPUs (AMD EPYC).", "r²SCAN+D3 single point with band energies, 2 runs (5 atoms, 128 k-points): 1 s (bands at 4 k-points) and 5 s (bands at 44 k-points) on 4 vCPUs.", "s-dftd3, D3 dispersion energies at several volumes (5 atoms): 1 s on 4 vCPUs (AMD EPYC).", "Together these used 68 vCPU-seconds."]}}